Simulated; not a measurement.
{"formula": "K2VF6", "space_group": "C2/m", "property": "magnetic ground state among collinear orders", "method": {"name": "r²SCAN+U (U = 1 eV on V)", "program": "dft", "known_error": "On oxides and halides with a U in our tests, it told rightly whether a magnet has a net moment or is an antiferromagnet in 158 of 184, missed measured ordered moments by 0.3 μB on average, and gave an order to 10 of 11 that really have none. Its competing phases and elements may have used any of our builds. Put on one zero, their energies agreed within 0.13 meV per atom in nine of ten, but about one magnetic run in fifty ended in another state."}, "notes": ["The moments are spins alone, and a site's is that within a sphere whose radius is about 0.4 of its atom's shortest bond.", "In our tests on five chlorides and bromides, the gap in r²SCAN with a U was up to 1.5 eV too narrow. We have tested no fluoride, whose gap may be several eV too narrow.", "A U can give moments to a compound with one d electron that really has none, as it does the metal SrVO₃, and VO₂, whose ions really pair.", "With a U, an order of the d orbitals can distort a crystal far more than it really does."], "caution": "Some of these results are doubtful; see the notes after them.", "values": {"magnetic_order": "ferromagnetic", "kind_of_order_is_decided_in_this_method": false, "net_moment_μB_per_formula_unit": 1.0, "magnetisation_T": 0.091, "site_moments_μB": {"V": 0.78}}, "structure": {"cell": {"a": 9.886, "b": 5.588, "c": 4.616, "beta": 90.01}, "sites": [["K", "4i", 0.3317, 0, 0.7026], ["V", "2a", 0, 0, 0], ["F", "4i", 0.1586, 0, 0.2207], ["F", "8j", 0.077, 0.2328, 0.7718]], "relaxed_in": "r²SCAN+U (U = 1 eV on V)", "starting_structure": "a calculated one, made by putting other elements into a structure from the Materials Project or the Crystallography Open Database and relaxing it with the learned potential PET-OMat"}, "ground_state": {"method": "r²SCAN+U", "program": "dft", "energy_above_hull_meV_per_atom": 0}, "notes_on_the_results": {"notes": ["The lowest orders that were compared lie within 1 meV per magnetic atom of each other, so in this method the crystal would order only below about 10 K, if at all, unless other pairs of spins couple more strongly.", "The crystal's relaxation began in space group P-3m1 with 9 atoms in the primitive cell, and didn't keep that symmetry.", "The magnetic order is undecided, since the lowest states are too close to rank with confidence. One of them has opposed spins and no net moment, and the values are for another.", "This is the lowest state found from seven collinear starts. With the full k-points, and relaxed only where that promised a gain, the best other state, in which the share of V–V pairs that are opposed is all at 4.62 Å, none at 5.59 Å and none at 5.68 Å, lies within 0.1 meV per V of it.", "The electrons with a U may settle in several states, and this is the lowest that a search found in this cell. The orbitals with a U have less symmetry than the starting structure, and the atoms were free to follow. A run that starts from free atoms' orbitals, with high parallel spins, ends instead in a metal. That lies 35 meV per atom above the lowest state that a search of the orbitals finds, with both on a starting guess that a learned potential had relaxed and DFT hadn't."]}}